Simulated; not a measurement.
{"subject": "Segregation of Se to the coincidence interface of Cu(111) with N-terminated TiN(111)", "series": ["Guests at the coincidence interface of Cu(111) with N-terminated TiN(111), in which the guest changes", "Se at the interfaces of Cu (fcc), in which the other material or the faces that meet changes"], "method": "Plane-wave PAW r²SCAN, at a cutoff of 510 eV, with no spin–orbit coupling, zero-point energy or entropy. The periodic cell has 147 sites and one guest for every 0.66 nm² of the interface, 8.8 Å from its images. Its size is fixed, and its second interface, whose atoms are held, is 14.0 Å away across the Cu. The learned potential PET-MAD proposed forms at the interface from 19 starts. r²SCAN relaxed 4 of those forms, mostly the likeliest to be lowest. The perfect crystal, in a cell of 108 sites, was searched likewise. The starts had the guest both on sites and in holes, and an atom that it replaces goes to the perfect crystal. A guest beside a vacancy wasn't tried, and a large one may lie lower there. Nor was it tried on the sites of the TiN or inside that, where it may lie lower. Relaxations ran to 0.015 eV/Å, looser than the program's default, on 6 k-points with a Gaussian smearing of 0.25 eV. Each energy is a single point on 36 k-points, at a smearing of 0.15 eV, with a search for lower electronic states, extrapolated to no smearing. In those the program solves a few k-points and interpolates to the rest, which isn't its default, and the search's trials take a coarser mesh. The other cells' meshes are about as dense. The other methods are such single points on r²SCAN's lowest structures, scaled to their own volume of Cu: PBEsol (480 eV, lengths × 0.9964) and RPBE (480 eV, lengths × 1.0269). Neighbours are an element's atoms up to 1.25 times as far as its nearest. A segregation energy is a form's energy less that of the guest's lowest form in the perfect crystal, so a negative one means that the interface binds it. Whether the guest would dissolve or precipitate isn't tested.", "known_errors": "In our tests on 6 cases at interfaces, twice the area moved the lowest segregation energy by 0.04 eV on average (8% of the mean size, and at most 0.11 eV), and the change in the work of separation by 0.07 eV on average (8% of the mean size, and at most 0.18 eV). Harder searches on other potentials found a form over 0.05 eV lower, in the bulk or at the interface, in none of 20 random cases, and on the faces in 4 of 20. None of those tests had a compound wire or SiO2. ", "lab_check": "Too few measurements could be compared to pass or fail our segregation energies at interfaces. Against the only one, a loosely measured enthalpy at Al's interface with Al₂O₃, r²SCAN bound the guest too weakly, by 57% of the measured size.", "clean_interface": {"method": "r²SCAN", "surface_cells_of_wire_and_partner": [4, 3], "angle_between_their_shortest_lattice_vectors_deg": 30.0, "wire_strain_percent": 0, "partner_principal_strains_percent": [-2.4, -2.4], "wire_thickness_A": 14.0, "partner_thickness_A": 8.9, "wire_atoms_in_a_full_layer": 12, "wire_atoms_added_at_the_interface": 0, "wires_outer_layers": [{"atoms": 12, "spacing_from_the_partners_first_layer_A": 1.69}], "pairs_across_the_interface": {"Cu-N": {"shortest_A": 1.9, "within_2.44_A": {"pairs_per_nm2": 31.6, "mean_A": 2.13}}, "Cu-Ti": {"shortest_A": 2.81, "within_3.5_A": {"pairs_per_nm2": 27.1, "mean_A": 3.06}}}, "work_of_separation_J_m2": 2.07, "work_of_parting_one_layer_within_the_wire_J_m2": 3.47, "found_by": "learned potentials' searches over translations and the number of the wire's atoms, with the lowest forms relaxed in r²SCAN. The orientation and termination were chosen, and the interface was kept sharp."}, "in_the_perfect_crystal": [{"form": "in place of Cu", "r²SCAN": {"site_without_the_guest": {"neighbours": "12 Cu at a mean 2.53 Å", "Voronoi_volume_A3": 11.4}, "guest_to_neighbours_A": {"Cu": [2.59, 2.59, 2.59, 2.59, 2.59, 2.59, 2.59, 2.59, 2.59, 2.6, 2.6, 2.6]}, "guest_Voronoi_volume_A3": 12.3, "largest_move_of_the_host_A": 0.07, "guest_Bader_charge_e": -0.54}}], "at_the_interface": [{"form": "in place of Cu, 2.9 Å from the plane", "such_places_per_nm2": 13.55, "r²SCAN": {"site_without_the_guest": {"neighbours": "12 Cu at a mean 2.52 Å", "Voronoi_volume_A3": 11.4}, "guest_to_neighbours_A": {"Cu": [2.46, 2.56, 2.56, 2.57, 2.57, 2.59, 2.6, 2.6, 2.61, 2.62, 2.65, 2.65]}, "guest_Voronoi_volume_A3": 12.2, "largest_move_of_the_host_A": 0.1, "guest_Bader_charge_e": -0.52, "segregation_energy_eV": 0.18}}, {"form": "in place of Cu, 1.0 Å from the plane (the tightest site)", "such_places_per_nm2": 4.52, "r²SCAN": {"site_without_the_guest": {"neighbours": "1 N at a mean 1.90 Å and 9 Cu at a mean 2.50 Å", "Voronoi_volume_A3": 10.6}, "guest_to_neighbours_A": {"N": [2.32], "Cu": [2.37, 2.37, 2.37, 2.58, 2.58, 2.58, 2.62, 2.62, 2.62]}, "guest_Voronoi_volume_A3": 11.7, "largest_move_of_the_host_A": 0.16, "guest_Bader_charge_e": -0.41, "segregation_energy_eV": 0.21}}, {"form": "in place of Cu, 2.9 Å from the plane (the roomiest site)", "such_places_per_nm2": 4.52, "r²SCAN": {"site_without_the_guest": {"neighbours": "12 Cu at a mean 2.53 Å", "Voronoi_volume_A3": 11.5}, "guest_to_neighbours_A": {"Cu": [2.57, 2.57, 2.58, 2.58, 2.58, 2.58, 2.59, 2.59, 2.6, 2.65, 2.65, 2.65]}, "guest_Voronoi_volume_A3": 12.4, "largest_move_of_the_host_A": 0.08, "guest_Bader_charge_e": -0.51, "segregation_energy_eV": 0.28}}, {"form": "in place of Cu, 0.8 Å from the plane", "such_places_per_nm2": 13.55, "r²SCAN": {"site_without_the_guest": {"neighbours": "2 N at a mean 2.17 Å, 9 Cu at a mean 2.53 Å and 3 Ti at a mean 3.28 Å", "Voronoi_volume_A3": 10.9}, "guest_off_that_site_A": 0.54, "guest_to_neighbours_A": {"Cu": [2.34, 2.34, 2.35, 2.53, 2.59, 2.59, 2.6, 2.64, 2.64], "N": [2.72, 2.72, 3.3]}, "guest_Voronoi_volume_A3": 12.1, "largest_move_of_the_host_A": 0.27, "guest_Bader_charge_e": -0.42, "segregation_energy_eV": 0.31}}], "lowest_form": {"segregation_energy_eV": {"r²SCAN": 0.18, "PBEsol": 0.11, "RPBE": 0.12}, "agreement": "The methods agree on the sign. In r²SCAN, PBEsol and RPBE the guest prefers the bulk. They span 0.07 eV, or 39% of the largest."}, "cohesion": {"method": "The cell is parted between its two materials by 13 Å of vacuum, with a dipole correction, and relaxed. The change in the work of separation is the guest's energy on the faces less that in its lowest form at the interface (Rice and Wang's measure), so a positive one strengthens it and a negative one embrittles it. This is ideal brittle parting, with no plasticity, and it matters only as far as the guest gathers there. r²SCAN relaxed 8 forms on the faces, all but one from the potential. The two materials stay joined at the cell's second interface.", "lab_check": "This sort missed its lab check, of the sign of a guest's effect on adhesion. With the guest in the lowest form that counted on either face, r²SCAN (in some cases r²SCAN+rVV10) had the right sign in 12 of 13 cases where it lowers a measured adhesion, and in 6 of 11 where it raises one (3 of 11 before we found values on oxides' faces unsound, and stopped counting them). With the guest kept on the wire's face those were 9 of 13 and 9 of 11. Most of the measurements are loose, and a bare face can be far more reactive than a real one.", "with_the_guest_on_the_face_of_the_wire": {"form": "added, 1.8 Å beyond the outermost plane of the face of Cu", "r²SCAN": {"guest_to_neighbours_A": {"Cu": [2.34, 2.34, 2.34]}, "largest_move_of_the_host_A": 0.1, "guest_Bader_charge_e": -0.49, "change_in_work_function_eV": 0.21, "segregation_energy_eV": -2.35}, "change_in_work_of_separation_eV_per_guest": {"r²SCAN": -2.53, "PBEsol": -2.14, "RPBE": -2.11}}, "with_the_guest_on_the_face_of_the_other_material": {"form": "added, 1.4 Å beyond the outermost plane of the face of TiN", "r²SCAN": {"guest_to_neighbours_A": {"N": [1.85, 1.85]}, "largest_move_of_the_host_A": 0.27, "guest_Bader_charge_e": 0.97, "change_in_work_function_eV": -1.65}}}, "structure": {"about": "The lowest form at the interface, relaxed in r²SCAN, in Å, from the guest outwards. The interface is normal to z.", "cell": [[7.585, 4.379, 0.0], [-7.585, 4.379, 0.0], [0.0, 0.0, 22.909]], "atoms": "Se 0.00 0.00 0.00; Cu -1.30 -0.72 1.96; Cu 2.56 0.03 0.00; Cu 1.27 -2.22 0.05; Cu 1.26 2.24 0.00; Cu -0.02 -1.48 -2.11; Cu -1.31 0.76 -2.10; Cu -1.31 2.25 0.05; Cu 1.29 0.77 -2.13; Cu -1.33 -2.25 0.00; Cu -2.62 0.03 0.00; Cu 1.32 -0.74 2.18; Cu -0.03 1.51 2.18; Cu 2.52 -1.45 -2.08; Cu -0.03 -2.90 2.12; Cu -2.56 -1.45 -2.07; Cu -0.02 2.95 -2.07; Cu 2.51 1.50 2.12; Cu -2.57 1.51 2.12; N 1.24 0.75 3.70; N -1.29 -0.71 3.85; Cu 3.78 -0.71 1.96; Cu -0.03 -4.35 0.00; Cu 3.77 -2.18 0.00; Cu 1.25 -3.63 -2.07; Cu 3.78 0.75 -2.07; Cu 1.25 -0.71 -4.14; Cu 2.50 -2.93 2.11; Cu -1.28 -0.71 -4.14; Cu -0.02 1.48 -4.13; Cu -3.79 -0.71 2.11; Cu -3.82 -2.17 0.05; Cu -3.82 0.75 -2.08; N 1.24 -2.17 3.72; N -1.29 2.21 3.72; Ti -0.44 0.75 4.80; Cu 5.04 0.01 0.00; Cu -0.02 -2.91 -4.14; Cu 2.52 1.49 -4.14; Cu -5.07 0.02 0.00; Cu -2.56 1.48 -4.14; Ti -0.44 -2.18 4.80; Ti 2.08 -0.71 4.81; N -1.29 -3.63 3.71; N -3.82 0.75 3.71; N 3.77 -0.71 3.85; Cu 5.04 -1.45 -2.06; Cu 2.51 -2.90 -4.13; Cu 5.03 1.46 2.10; Cu 3.78 -0.71 -4.13; Cu -2.54 -2.90 -4.13; Cu -5.07 -1.44 -2.07; Cu -3.81 -0.71 -4.13; Ti 2.09 2.21 4.80; Ti -2.98 -0.71 4.80; N -3.82 -2.17 3.71; Ti -0.45 3.67 4.79; Ti -2.97 2.20 4.80; N 0.40 -0.71 6.12; Cu -0.02 0.02 -6.20; N 0.40 2.21 6.11; N -2.13 0.75 6.11; Cu 1.24 -2.17 -6.18; Cu -6.34 -0.71 1.96; Cu 6.30 0.74 -2.08; Cu 2.50 0.02 -6.19; Cu -1.29 2.20 -6.18; Cu 1.24 2.20 -6.19; Ti 4.61 0.76 4.79; Cu -1.29 -2.18 -6.20; Cu 6.32 -0.71 2.10; Cu -2.55 0.02 -6.20; N 2.92 0.75 6.11; N -2.13 -2.17 6.11; N 2.92 -2.17 6.12; N 0.40 -3.63 6.11; Ti -5.50 0.75 4.80; N -6.35 -0.71 3.85; Ti 1.24 0.75 7.34; Ti -1.29 -0.71 7.34; Cu 3.76 -2.18 -6.19; Cu 6.30 -0.71 -4.14; Cu -0.03 -4.36 -6.19; Cu -3.81 -2.17 -6.18; Cu -6.34 -0.71 -4.13; N -4.66 -0.71 6.11; Ti 1.24 -2.17 7.34; Ti -1.29 2.21 7.34; Cu 5.04 0.02 -6.20; Cu -5.08 0.02 -6.20; N 5.45 -0.71 6.11; Ti 3.77 -0.71 7.34; Ti -1.29 -3.63 7.34; Ti -3.82 0.75 7.34; Cu -0.02 -1.45 -8.24; Cu -1.28 0.76 -8.24; Cu 1.24 0.75 -8.29; Ti -3.82 -2.17 7.34; N -0.45 0.75 8.57; Cu 2.49 -1.44 -8.24; Cu -0.04 2.94 -8.24; Cu -2.57 -1.44 -8.24; N 2.08 -0.71 8.57; N -0.45 -2.17 8.57; Cu 1.24 -3.62 -8.24; N 2.08 2.21 8.57; Cu 3.77 0.76 -8.24; Cu 2.51 2.92 -8.24; N -2.98 -0.71 8.57; Cu -1.29 -3.63 -8.28; Cu -3.82 0.75 -8.28; N -0.45 3.67 8.57; N -2.97 2.21 8.57; Ti -6.35 -0.71 7.34; N 4.61 0.75 8.57; Cu 5.04 -1.46 -8.24; Ti 0.40 -0.71 9.89; Ti 0.39 2.20 9.89; Ti -2.14 0.75 9.89; N -5.50 0.75 8.57; Cu -1.29 -0.71 -10.18; Ti 2.92 0.75 9.89; Ti -2.14 -2.18 9.89; Cu 1.21 -0.71 -10.33; Cu -0.01 1.50 -10.33; Ti 2.92 -2.18 9.89; Ti 0.39 -3.63 9.89; Cu 2.51 1.46 -10.33; Cu -0.02 -2.92 -10.33; Cu -2.54 1.46 -10.33; Cu 3.77 -0.71 -10.18; N -1.29 -0.71 10.83; Ti -4.65 -0.71 9.89; Cu 2.52 -2.88 -10.33; Cu -2.54 -2.88 -10.33; Cu -3.84 -0.71 -10.33; N 1.24 0.75 10.97; N 1.24 -2.17 10.98; N -1.29 2.21 10.98; Ti 5.46 -0.71 9.89; N 3.77 -0.71 10.83; N -1.29 -3.63 10.97; N -3.82 0.75 10.97; N -3.82 -2.17 10.98; Cu -6.35 -0.71 -10.18; Cu 6.27 -0.71 -10.33; N -6.35 -0.71 10.83"}, "run_times": ["relaxations with the learned potential PET-MAD, which propose the guest's sites, 3 runs (108 to 147 atoms): 110 to 266 s each on 16 vCPUs (AMD EPYC).", "r²SCAN relaxation, 10 runs (108 to 147 atoms): 95 to 1,121 s each on 8 vCPUs (AMD EPYC, AMD EPYC 9755).", "r²SCAN single point, with a search for lower electronic states, in the DFT code (108 atoms): 36 s on one H200.", "r²SCAN single point, with a search for lower electronic states, in the DFT code (108 atoms): 405 s on 16 vCPUs (AMD EPYC).", "PBEsol stresses of the perfect crystal, for its lattice, in the DFT code (1 atoms): 4 s on 16 vCPUs (AMD EPYC).", "PBEsol single point, with a search for lower electronic states, in the DFT code, 6 runs (108 to 148 atoms): 25 to 46 s each on one H100.", "PBEsol single point, with a search for lower electronic states, in the DFT code, 2 runs (108 to 147 atoms): 22 to 31 s each on one H200.", "RPBE stresses of the perfect crystal, for its lattice, in the DFT code (1 atoms): 5 s on 16 vCPUs (AMD EPYC).", "RPBE single point, with a search for lower electronic states, in the DFT code, 6 runs (108 to 148 atoms): 30 to 49 s each on one H100.", "r²SCAN single point, with a search for lower electronic states, in the DFT code, 10 runs (147 to 148 atoms): 46 to 84 s each on one H100.", "RPBE single point, with a search for lower electronic states, in the DFT code, 2 runs (147 atoms): 29 to 37 s each on one H200.", "r²SCAN relaxation, 11 runs (147 to 148 atoms): 15 to 27 s each on one H100."]}